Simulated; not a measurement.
{"formula": "Ba2RhPtSn4", "space_group": "Amm2", "property": "relaxed structure and formation energy", "method": {"name": "r²SCAN", "program": "dft", "known_error": "On alloys and other crystals with few anions or none in our tests, it missed measured formation enthalpies by 0.05 eV per atom and volumes by 1.5% on average. Its competing phases and elements may have used any of our builds. Put on one zero, their energies agreed within 0.13 meV per atom in nine of ten, but about one magnetic run in fifty ended in another state."}, "notes": ["A learned potential took the relaxation's first steps, and DFT finished it. No distortion of lower symmetry was looked for, except any that an order of spins or orbitals brings, so the crystal may be unstable against one.", "The values with spin–orbit coupling rest on a further run, with no atom moved. All the others leave it out.", "The hull is built from a list of measured and predicted phases of these elements, in the same method. Most of those were relaxed by a learned potential and then loosely by DFT, which in a few left the potential's cell as it was.", "In our tests the cohesive energies of 22 transition metals missed by 0.4 eV per atom on average, and a compound carries its elements' errors in proportion.", "The states at the Fermi level are averaged over about 0.1 eV.", "A label such as Ba1 counts that element's sites, in the structure's order.", "The formation energy is relative to bcc Ba, fcc Rh, fcc Pt and grey Sn.", "Our list of phases has no other structure of this formula, so none was compared.", "r²SCAN puts grey tin, the reference for Sn, about 0.1 eV per atom too far below white tin, the metal (against the real difference in Mehl et al., arXiv:2010.07168). So a metal's formation energy can be about 0.1 eV too high for each Sn atom, as our fit to measured intermetallics also finds, with a wide scatter. That changes its energy above the hull only where elemental Sn is a competing phase."], "values": {"formation_energy_eV_per_atom": -0.763, "energy_above_hull_meV_per_atom": 3, "cohesive_energy_eV_per_atom": 4.29, "band_gap_eV": 0.0, "states_at_fermi_level_per_eV_per_atom": 0.41, "unenhanced_sommerfeld_coefficient_mJ_per_K2_per_mol_of_atoms": 0.97, "density_g_per_cm3": 8.0, "volume_Å3_per_atom": 27.18, "magnetic_order": "none", "formation_energy_with_spin_orbit_eV_per_atom": -0.753, "band_gap_with_spin_orbit_eV": 0.0, "states_at_fermi_level_with_spin_orbit_per_eV_per_atom": 0.42, "dimensions_of_bonding": 3, "is_polar": true, "nearest_neighbours_Å": {"Rh–Sn": 2.74, "Pt–Sn": 2.78, "Ba–Rh": 3.44, "Ba–Pt": 3.46}, "neighbours": {"Ba1": "3 Rh (1 at 3.44 and 2 at 3.67 Å), 10 Sn (4 at 3.51, 4 at 3.86 and 2 at 3.89 Å) and 2 Ba at 4.10 Å", "Ba2": "3 Pt (1 at 3.46 and 2 at 3.65 Å), 10 Sn (4 at 3.54, 2 at 3.88 and 4 at 3.90 Å) and 2 Ba at 4.10 Å", "Rh": "6 Sn (2 at 2.74 and 4 at 2.75 Å) and 3 Ba (1 at 3.44 and 2 at 3.67 Å)", "Pt": "6 Sn (4 at 2.78 and 2 at 2.79 Å) and 3 Ba (1 at 3.46 and 2 at 3.65 Å)", "Sn1": "2 Rh at 2.75 Å, 1 Pt at 2.79 Å, 3 Sn (1 at 3.00 and 2 at 3.17 Å) and 5 Ba (2 at 3.54, 2 at 3.86 and 1 at 3.89 Å)", "Sn2": "1 Rh at 2.74 Å, 2 Pt at 2.78 Å, 3 Sn (1 at 3.11 and 2 at 3.17 Å) and 5 Ba (2 at 3.51, 1 at 3.88 and 2 at 3.90 Å)"}, "lowest_mixture_of_other_formulas": [{"formula": "BaRhSn3", "space_group": "I4mm", "share_of_atoms": 0.625, "formation_energy_eV_per_atom": -0.647, "structure_is_by_analogy": true}, {"formula": "BaPtSn", "space_group": "P2_13", "share_of_atoms": 0.375, "formation_energy_eV_per_atom": -0.963, "structure_is_by_analogy": true}], "energy_above_that_mixture_meV_per_atom": 3}, "structure": {"cell": {"a": 7.733, "b": 4.412, "c": 12.744}, "sites": [["Ba", "2a", 0, 0, 0], ["Ba", "2b", 0.5, 0, 0.1064], ["Rh", "2a", 0, 0, 0.2701], ["Pt", "2b", 0.5, 0, 0.8345], ["Sn", "4c", 0.1941, 0, 0.7185], ["Sn", "4c", 0.2986, 0, 0.385]], "relaxed_in": "r²SCAN", "before_relaxation": {"source": "a calculated one from the Open Quantum Materials Database", "space_group": "Amm2", "cell": {"a": 7.775, "b": 4.467, "c": 12.425}, "sites": [["Ba", "2a", 0, 0, 0], ["Ba", "2b", 0.5, 0, 0.1127], ["Rh", "2a", 0, 0, 0.2719], ["Pt", "2b", 0.5, 0, 0.8392], ["Sn", "4c", 0.1945, 0, 0.7176], ["Sn", "4c", 0.2987, 0, 0.3923]]}}, "notes_on_the_results": {"notes": ["No lower state came from starting with parallel or opposed spins."]}, "run_times": {"relaxation_and_ground_state": ["The learned potential PET-MAD, first guess at the structure, which DFT may not use (8 atoms): 10 s on 4 vCPUs (AMD EPYC).", "r²SCAN single point, 6 runs (8 atoms): from 13 s (144 k-points, light settings) to 32 s (384 k-points) on 4 vCPUs (AMD EPYC), summing to 2.2 min.", "r²SCAN single point, 4 runs (16 atoms, spin-polarised, light settings): from 18 s (72 k-points) to 26 s (96 k-points) on 16 vCPUs (AMD EPYC), summing to 88 s.", "r²SCAN relaxation, 2 runs (8 atoms, 5 steps): 14 s (162 k-points) and 24 s (384 k-points) on 16 vCPUs (AMD EPYC).", "r²SCAN single point with band energies (8 atoms, 225 k-points, bands at 172 k-points): 20 s on 16 vCPUs (AMD EPYC).", "r²SCAN single point with density of states (8 atoms, 96 k-points, 768-point k-mesh for the density of states): 19 s on 16 vCPUs (AMD EPYC).", "r²SCAN+SOC single point with density of states (8 atoms, 96 k-points, 768-point k-mesh for the density of states): 40 s on 16 vCPUs (AMD EPYC).", "Together these used 64 vCPU-minutes."]}}